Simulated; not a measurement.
{"formula": "CaCd2TeO6", "space_group": "P2_1/c", "property": "electric field gradients and quadrupole couplings", "method": {"name": "r²SCAN", "program": "dft", "known_error": "In our tests on 74 crystals, 83 quadrupole couplings of various elements lay typically 10% from the measured ones, and within 25% four times in five, though small ones can be far off."}, "notes": ["The gradients are for atoms at rest. Vzz is the tensor's principal value of largest size. A coupling is the size of eQVzz/h, for the isotope's tabulated quadrupole moment Q (Stone, IAEA, INDC(NDS)-0833, 2021). A site's number counts its element's sites in the structure's order.", "Spin–orbit coupling is left out, which can move the gradients at and beside Te. In our tests it moved some heavy elements' by next to nothing, and Bi's in Bi₂Se₃ by over half.", "The remaining notes are on the crystal's structure and ground state.", "The gap of an oxide of Zn, Cd, In or tetravalent Sn in r²SCAN is often half the real one."], "caution": "Some of these results are doubtful; see the notes after them.", "structure": {"cell": {"a": 5.54, "b": 5.706, "c": 9.772, "beta": 124.48}, "sites": [["Ca", "2a", 0, 0, 0], ["Cd", "4e", 0.2503, 0.0438, 0.74], ["Te", "2d", 0.5, 0, 0.5], ["O", "4e", 0.1608, 0.0771, 0.2785], ["O", "4e", 0.2587, 0.6724, 0.0468], ["O", "4e", 0.4196, 0.2222, 0.0822]], "relaxed_in": "r²SCAN", "starting_structure": "a calculated one from the Alexandria database"}, "values": {"sites": {"Ca": {"Vzz_1e21_V_per_m2": -2.94, "asymmetry": 0.96, "isotope": "43Ca", "quadrupole_coupling_size_MHz": 2.9, "highest_NQR_line_MHz": 0.559}, "Cd": {"Vzz_1e21_V_per_m2": -8.0, "asymmetry": 0.47}, "Te": {"Vzz_1e21_V_per_m2": -3.49, "asymmetry": 0.6}, "O1": {"Vzz_1e21_V_per_m2": 9.09, "asymmetry": 0.67, "Vzz_axis": "towards a neighbouring Te", "isotope": "17O", "quadrupole_coupling_size_MHz": 5.63, "highest_NQR_line_MHz": 1.57}, "O2": {"Vzz_1e21_V_per_m2": 9.91, "asymmetry": 0.11, "Vzz_axis": "towards a neighbouring Te", "isotope": "17O", "quadrupole_coupling_size_MHz": 6.13, "highest_NQR_line_MHz": 1.84}, "O3": {"Vzz_1e21_V_per_m2": 10.6, "asymmetry": 0.28, "Vzz_axis": "towards a neighbouring Te", "isotope": "17O", "quadrupole_coupling_size_MHz": 6.54, "highest_NQR_line_MHz": 1.93}}}, "ground_state": {"method": "r²SCAN", "program": "dft", "energy_above_hull_meV_per_atom": 3, "magnetic_order": "none"}, "notes_on_the_results": {"notes": ["By Löwdin's projections, O1's p orbital along the axis of Vzz holds 1.54 electrons, and the two across it 1.81 each on average; O2's p orbital along the axis of Vzz holds 1.53 electrons, and the two across it 1.81 each on average; O3's p orbital along the axis of Vzz holds 1.53 electrons, and the two across it 1.82 each on average. These counts move charge from anions to cations, so they compare only between sites with like neighbours, and to about 0.03 electron. In our tests such counts followed large changes of a gradient, but not always those of about 10%.", "Where the asymmetry is near 1, Vzz's sign and axis say little."]}, "run_times": {"this_property": ["r²SCAN single point with electric field gradients (20 atoms, 150 k-points): 14 s on 16 vCPUs (Intel Xeon).", "r²SCAN single point (20 atoms, 150 k-points): 14 s on 16 vCPUs (Intel Xeon).", "Together these used 7.5 vCPU-minutes."]}}